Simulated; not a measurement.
{"formula": "Y2CrZnAs2O2", "space_group": "P-4m2", "property": "electric field gradients and quadrupole couplings", "method": {"name": "r²SCAN", "program": "dft", "known_error": "In our tests on 74 crystals, none a known magnet or with a U, 83 quadrupole couplings lay typically 10% from the measured ones, but small ones can be far off, and in four salts with nearly degenerate d orbitals Fe's Mössbauer splittings were mostly 1.6 to 3 times too large."}, "notes": ["The gradients are for atoms at rest. Vzz is the tensor's principal value of largest size. A coupling is the size of eQVzz/h, for the isotope's tabulated quadrupole moment Q (Stone, IAEA, INDC(NDS)-0833, 2021). A site's number counts its element's sites in the structure's order.", "The gradients are those of the magnetic state, whose order, uneven filling of the orbitals or slight distortion can give a site a gradient or an asymmetry that the structure's symmetry forbids. Where it makes a site's atoms differ, the largest is given. An NQR line leaves out the hyperfine field of that order, which would split it.", "The remaining notes are on the crystal's structure and ground state.", "r²SCAN can give a metal moments that are too large, or that the real one lacks, and can choose the wrong order."], "caution": "The crystal's structure or ground state is in some doubt; see the notes after the results.", "values": {"sites": {"Y": {"Vzz_1e21_V_per_m2": 8.1, "asymmetry": 0.01}, "Cr": {"Vzz_1e21_V_per_m2": 1.37, "asymmetry": 0.0, "isotope": "53Cr", "quadrupole_coupling_size_MHz": 4.97, "highest_NQR_line_MHz": 2.49}, "Zn": {"Vzz_1e21_V_per_m2": 1.64, "asymmetry": 0.0, "isotope": "67Zn", "quadrupole_coupling_size_MHz": 4.82, "highest_NQR_line_MHz": 1.45}, "As": {"Vzz_1e21_V_per_m2": 5.84, "asymmetry": 0.0, "Vzz_axis": "at right angles to c", "isotope": "75As", "quadrupole_coupling_size_MHz": 43.9, "highest_NQR_line_MHz": 22.0}, "O1": {"Vzz_1e21_V_per_m2": 0.63, "asymmetry": 0.0, "isotope": "17O", "quadrupole_coupling_size_MHz": 0.39, "highest_NQR_line_MHz": 0.117}, "O2": {"Vzz_1e21_V_per_m2": 0.62, "asymmetry": 0.0, "isotope": "17O", "quadrupole_coupling_size_MHz": 0.384, "highest_NQR_line_MHz": 0.115}}}, "structure": {"cell": {"a": 3.936, "c": 8.897}, "sites": [["Y", "2g", 0, 0.5, 0.3785], ["Cr", "1a", 0, 0, 0], ["Zn", "1b", 0.5, 0.5, 0], ["As", "2g", 0, 0.5, 0.8193], ["O", "1c", 0.5, 0.5, 0.5], ["O", "1d", 0, 0, 0.5]], "relaxed_in": "r²SCAN", "starting_structure": "a calculated one from the Open Quantum Materials Database"}, "ground_state": {"method": "r²SCAN", "program": "dft", "energy_above_hull_meV_per_atom": 43, "magnetic_order": "ferromagnetic", "kind_of_order_is_decided_in_this_method": false}, "notes_on_the_results": {"notes": ["Among the atoms of As, Vzz lies along 2 different directions.", "By Löwdin's projections, As's p orbital along the axis of Vzz holds 1.42 electrons, and the two across it 1.43 each on average. These counts move charge from anions to cations, so they compare only between sites with like neighbours, and to about 0.03 electron. In our tests an imbalance of under 0.2 electron followed the gradient poorly.", "At Y, Cr, Zn, O1 and O2, a coarser mesh of k-points may change the gradient by up to a quarter, or by 0.04 × 10²¹ V/m² where it is small.", "The remaining notes are on the crystal's structure and ground state.", "The magnetic order is undecided, since the lowest states are too close to rank with confidence."]}, "run_times": {"this_property": ["r²SCAN single point with electric field gradients, 2 runs (8 atoms, spin-polarised): 47 s (1,280 k-points) and 84 s (2,890 k-points) on 16 vCPUs (AMD EPYC).", "r²SCAN single point (8 atoms, 1,024 k-points, spin-polarised): 39 s on 16 vCPUs (AMD EPYC).", "Together these used 45 vCPU-minutes."]}}